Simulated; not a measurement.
{"formula": "KTbS2", "space_group": "R-3m", "property": "point defect", "of": {"defect": "Tb on K's site"}, "method": {"name": "HSE06 supercell at one k-point, with the atoms held where r²SCAN+rVV10 left them after a search in PBEsol, and corrected for its size, with the 4f electrons of Tb held in the core, as many as Tb³⁺ has", "program": "VASP 6.6.1, with our DFT code for the band gap and the permittivities, and pydefect 0.10.1 for the correction", "known_error": "This sort of defect wasn't checked systematically, but donors' levels deeper than 0.1 eV were 0.3 eV from measured ones on average, and anion vacancies' 0.5 eV; any level at which the 4f shell of Tb gains or loses an electron is missing, and so is any charge that needs one."}, "notes": ["Charges from +2 to 0 were calculated, in a supercell of 48 atoms whose images lie 11.1 Å apart. There, at one mean-value k-point, away from Γ, VASP relaxed nine defect structures with PBEsol, and then, with r²SCAN+rVV10, the best at each charge that the defect held. A relaxation stops, often at its first step in the second functional, once it is predicted to gain under 4 meV more in the first or 8 meV in the second, and that gain is counted. One that runs out of steps may have up to 50 meV left. The size correction (after Kumagai and Oba) uses a static permittivity of 7.0 to 13.4 by axis.", "Only the nearest neighbours are listed, so longer bonds may be left out.", "The remaining notes are on the crystal's structure and ground state.", "Tb is calculated as trivalent, with its 4f electrons held in the core, so their moment and levels are left out. Its PAW file is pslibrary's, regenerated with an added f projector that was set by agreement with VASP.", "The gap in r²SCAN+rVV10 is usually too narrow, but the 4f levels that are left out, above all Pr's and Tb's, can really lie inside a wide gap, and make the real one narrower still."], "caution": "Some of these results are doubtful; see the notes after them.", "structure": {"cell": {"a": 4.037, "c": 21.801}, "sites": [["K", "3a", 0, 0, 0], ["Tb", "3b", 0, 0, 0.5], ["S", "6c", 0, 0, 0.2351]], "relaxed_in": "r²SCAN+rVV10", "starting_structure": "a measured one from the Crystallography Open Database"}, "values": {"host_band_gap_eV": 3.2, "stable_charges": [2, 1, 0], "further_charges_may_be_stable": true, "transition_levels": [{"charges": "+2/+1", "above_valence_band_eV": 2.95, "below_conduction_band_eV": 0.25, "kind": "shallow donor"}, {"charges": "+1/0", "above_valence_band_eV": 3.13, "below_conduction_band_eV": 0.06, "kind": "shallow donor"}]}, "ground_state": {"method": "r²SCAN+rVV10", "program": "our DFT code", "energy_above_hull_meV_per_atom": 0, "magnetic_order_without_4f_moments": "none"}, "notes_on_the_results": {"notes": ["VASP then ran HSE06 on two of the defect's structures and on the perfect cell, with the atoms held. Those are the states that were stable in r²SCAN or might become so, and the hybrid hasn't tested any other charge. The valence-band top is the perfect cell's highest level, moved by r²SCAN's step from its k-point to the true top, and the gap of 3.2 eV is HSE06's by our DFT code. The 4f electrons of Tb are held in the core, so any band edge, level or trapping that they would bring is left out.", "As the Fermi level rises through the gap, the defect's charge goes from +2 to +1, then 0. (+2/+1) is shallow: no deeper state of its electron was found, and a hydrogen-like model with a calculated band mass of 0.53 free-electron masses binds it by roughly 0.25 eV. (+1/0) is shallow: no deeper state of its electron was found, and a hydrogen-like model with a calculated band mass of 0.53 free-electron masses binds it by roughly 0.062 eV. No negative state was found to be stable in the gap.", "Counting from the valence-band top, the study from r²SCAN+rVV10's energies, in the same gap, has (+2/+1) shallow, about 0.25 eV from the conduction-band bottom by a hydrogen-like model; (+1/0) shallow, about 0.062 eV from the conduction-band bottom by a hydrogen-like model.", "At a charge of +2, it has 6 S at 2.88 Å, where K had 6 S at 3.17 Å.", "In HSE06 some of the charge is in a band at a charge of +1, so that state is left out.", "No run was made at a negative charge, since the search stops where PBEsol shows no level of the defect's own for more electrons, so such a state isn't ruled out.", "These further numbers aren't settled. A state at a charge of +1 isn't counted, since some of the charge is in a band. If it is counted, then by HSE06's own states, at +2 and +1, (+2/+1) lies 0.49 eV below the conduction-band bottom. The energy of so spread an electron depends on the cell. At its one k-point, the perfect crystal's lowest empty level lies 0.17 eV above the conduction-band bottom, and the electron gains up to 0.11 eV by exchange with itself.", "A shallow level's depth isn't the hybrid's own, since the model takes its mass and permittivity from the study in r²SCAN. HSE06 often makes so wide a gap too narrow, by a few tenths of an eV or, in the widest, by over 2 eV, so levels may lie further from one edge or both than is given, and one just inside the true gap may be missed."]}, "run_times": {"this_property": ["Our DFT code, r²SCAN single point, 2 runs (4 atoms): 6 s (108 k-points) and 8 s (400 k-points) on 4 vCPUs (AMD EPYC).", "Our DFT code, r²SCAN single point with band energies, 3 runs (4 atoms): from 5 s (108 k-points, bands at 8 k-points) to 7 s (196 k-points, bands at 4 k-points) on 4 vCPUs (AMD EPYC), summing to 19 s.", "Our DFT code, HSE06 single point (4 atoms, 108 k-points): 12 s on 16 vCPUs (AMD EPYC).", "Our DFT code, r²SCAN DFPT Γ-point phonons, permittivity and Born charges with their ground state (4 atoms, 108 k-points, 256-point k-mesh for the field's response in a reduced basis, 400-point k-mesh for the sum of the electric susceptibility): 2.7 min on 4 vCPUs (AMD EPYC).", "pydefect, finite-size charge corrections, 8 runs: 2 to 3 s each on 4 vCPUs, summing to 19 s.", "Its runs, timed or not, include those on the perfect crystal, and the semilocal search for the defect's structures."]}}